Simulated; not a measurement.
{"formula": "ZrNbIn2", "space_group": "P4/mmm", "property": "relaxed structure and formation energy", "method": {"name": "r²SCAN", "program": "dft", "known_error": "On alloys and other crystals with few anions or none in our tests, it missed measured formation enthalpies by 0.05 eV per atom and volumes by 1.5% on average. Its competing phases and elements may have used any of our builds. Put on one zero, their energies agreed within 0.13 meV per atom in nine of ten, but about one magnetic run in fifty ended in another state."}, "notes": ["A learned potential took the relaxation's first steps, and DFT finished it. No distortion of lower symmetry was looked for, except any that an order of spins or orbitals brings, so the crystal may be unstable against one.", "The hull is built from a list of measured and predicted phases of these elements, in the same method. Most of those were relaxed by a learned potential and then loosely by DFT, which in a few left the potential's cell as it was.", "In our tests the cohesive energies of 22 transition metals missed by 0.4 eV per atom on average, and a compound carries its elements' errors in proportion.", "The states at the Fermi level are averaged over about 0.1 eV.", "The formation energy is relative to ω-Zr (lower in r²SCAN than its usual form), bcc Nb and tetragonal In.", "Our list of phases has no other structure of this formula, so none was compared."], "structure": {"cell": {"a": 4.276, "c": 4.508}, "sites": [["Zr", "1a", 0, 0, 0], ["Nb", "1c", 0.5, 0.5, 0], ["In", "2e", 0, 0.5, 0.5]], "relaxed_in": "r²SCAN", "before_relaxation": {"source": "a calculated one from the Alexandria database", "space_group": "P4/mmm", "cell": {"a": 4.297, "c": 4.52}, "sites": [["Zr", "1a", 0, 0, 0], ["Nb", "1c", 0.5, 0.5, 0], ["In", "2e", 0, 0.5, 0.5]]}}, "values": {"formation_energy_eV_per_atom": -0.237, "energy_above_hull_meV_per_atom": 66, "cohesive_energy_eV_per_atom": 4.47, "band_gap_eV": 0.0, "states_at_fermi_level_per_eV_per_atom": 0.43, "unenhanced_sommerfeld_coefficient_mJ_per_K2_per_mol_of_atoms": 1.02, "density_g_per_cm3": 8.34, "volume_Å3_per_atom": 20.61, "magnetic_order": "none", "dimensions_of_bonding": 3, "is_polar": false, "nearest_neighbours_Å": {"In–In": 3.02, "Zr–Nb": 3.02}, "neighbours": {"Zr": "4 Nb at 3.02 Å and 8 In at 3.11 Å [cuboctahedron]", "Nb": "4 Zr at 3.02 Å and 8 In at 3.11 Å [cuboctahedron]", "In": "4 In at 3.02 Å, 4 Zr at 3.11 Å and 4 Nb at 3.11 Å [cuboctahedron]"}, "lowest_mixture_of_other_formulas": [{"formula": "Zr2In3", "space_group": "P4/m", "share_of_atoms": 0.417, "formation_energy_eV_per_atom": -0.42, "structure_is_from": "Alexandria"}, {"formula": "Nb3In", "space_group": "P4/mmm", "share_of_atoms": 0.333, "formation_energy_eV_per_atom": -0.085, "structure_is_from": "Alexandria"}, {"formula": "ZrIn2", "space_group": "I4_1/amd", "share_of_atoms": 0.25, "formation_energy_eV_per_atom": -0.4, "structure_is_from": "the Materials Project"}], "energy_above_that_mixture_meV_per_atom": 66}, "notes_on_the_results": {"notes": ["No lower state came from starting with parallel or opposed spins."]}, "run_times": {"relaxation_and_ground_state": ["The learned potential PET-MAD, first guess at the structure, which DFT may not use (4 atoms): 14 s on 4 vCPUs (AMD EPYC).", "r²SCAN single point, 13 runs: from 6 s (4 atoms, 360 k-points, light settings) to 27 s (8 atoms, 180 k-points, spin-polarised, light settings) on 4 vCPUs (Intel Xeon), summing to 2.8 min.", "r²SCAN relaxation (4 atoms, 432 k-points, 5 steps): 14 s on 4 vCPUs (Intel Xeon).", "r²SCAN relaxation (4 atoms, 2,420 k-points, 5 steps): 11 s on 16 vCPUs (Intel Xeon).", "r²SCAN single point with band energies (4 atoms, 588 k-points, bands at 249 k-points): 14 s on 4 vCPUs (Intel Xeon).", "Together these used 17 vCPU-minutes."]}}